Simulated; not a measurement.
{"material": "amorphous B₃₉Zn₃₉Si₂₂ oxide", "family": "silicate glasses and oxynitrides", "design": {"base": "B", "second": "Si", "second_percent": 22, "third": "Zn", "third_percent": 39, "fourth": null, "fourth_percent": 0, "nitrogen": 0}, "nominal_atomic_percent": {"B": 16.15, "O": 58.59, "Si": 9.11, "Zn": 16.15}, "method": "The learned potential PET-MAD-S 1.6 cooled 6 melts of about 99 atoms (starting temperature 3600 to 4100 K) at 100 to 110 K/ps, with its pressure corrected to DFT's, to 45% of their starting temperature, and then to 300 K in a few ps. r²SCAN+rVV10 then relaxed each glass's atoms and volume at 0 K. Springs kept the hot anions from pairing. So fast a quench leaves more disorder than a real glass has, and the composition may really crystallise or unmix. VASP then calculated the cells in r²SCAN+rVV10 at one k-point, without spin. A cell counts as relaxed if no force is over 0.15 eV/Å. A learned potential proposes how the ions follow a strain or a field, and directions in which it slides are pinned. That can leave one cell's modulus a fifth too high. The moduli are Voigt's averages, an upper bound. Neighbours are counted within 1.32 times the cation's usual distance to its three nearest anions, and their means are over the cations. The mean bond length averages each kind of bond's median. The formation energy is from the elements' crystals and molecules, whose runs had their own cutoff and k-meshes, with no correction. The electrons' responses are plain r²SCAN's. The spectrum is of independent electrons on a finer mesh, with the empty bands raised by HSE06's shift. Tauc's line is fitted where α is 30,000 to 200,000 per cm, and no gap is given where it ends well below the cells' lowest transitions. The index is at 633 nm, from ε∞ in a finite field, with that spectrum's dispersion.", "check_against_measurements": {"summary": "Against measurements on dense films and bulk glasses of oxides and oxynitrides, this method's mean error, and its root-mean-square error in a change, were: density 1% low and 5% (45 cases); Young's modulus 18% low and 21% (29 cases); index 1% high and 3% (34 cases); dielectric constant κ 3% low and 37% (76 cases); Tauc gap 13% low and 23% (31 cases, and 1 with no value). Over amorphous materials of all sorts, they were 1% high and 2% for 50 bond lengths, and 1% high and 13% for 53 coordination numbers. No formation energy or thermal conductivity was compared.", "properties": {"density": {"bar": "met", "least_change_taken_as_resolved": "12%"}, "Young's modulus": {"bar": "missed, with an error in a change of 21% (23% among films), against a bar of 11% and 64% for predicting no change", "least_change_taken_as_resolved": "26%"}, "refractive index": {"bar": "missed, with an error in a change of 4.1% among films, against a bar of 3.5% and 19% for predicting no change", "least_change_taken_as_resolved": "7%"}, "dielectric constant κ": {"bar": "missed, with an error in a change of 37% (45% among films), against a bar of 15% and 90% for predicting no change", "least_change_taken_as_resolved": "57%"}, "Tauc gap": {"bar": "missed, with an error in a change of 23%, against a bar of 9% and 39% for predicting no change", "least_change_taken_as_resolved": "26%"}, "mean bond length": {"bar": "missed, with an error in a change of 2.7% among films, against a bar of 2% and 22% for predicting no change", "least_change_taken_as_resolved": "4%"}, "mean coordination number": {"bar": "missed, with an error in a change of 13% (15% among films), against a bar of 10% and 69% for predicting no change", "least_change_taken_as_resolved": "17%"}}}, "density_g_per_cm3": {"mean": 3.307, "standard_error": 0.039, "cells": 6}, "youngs_modulus_gpa": {"mean": 56.488, "standard_error": 3.664, "cells": 6}, "refractive_index": {"mean": 1.636, "standard_error": 0.008, "cells": 4}, "static_dielectric_constant": {"mean": 6.756, "standard_error": 0.268, "cells": 4}, "mean_coordination": {"mean": 3.772, "standard_error": 0.041, "cells": 6}, "mean_bond_length_angstrom": {"mean": 1.7, "standard_error": 0.008, "cells": 6}, "formation_energy_ev_per_atom": {"mean": -2.328, "standard_error": 0.004, "cells": 6}, "reuss_lower_bound_on_youngs_modulus_gpa": 48.667, "neighbours": {"B": {"O": {"number": 3.177, "median_distance_angstrom": 1.378}}, "O": {"B": {"number": 0.876, "median_distance_angstrom": 1.378}, "Si": {"number": 0.621, "median_distance_angstrom": 1.625}, "Zn": {"number": 1.17, "median_distance_angstrom": 1.982}}, "Si": {"O": {"number": 4.0, "median_distance_angstrom": 1.625}}, "Zn": {"O": {"number": 4.24, "median_distance_angstrom": 1.982}}}, "notes_on_the_results": {"remarks": ["HSE06's highest filled and lowest empty levels at Γ, which may be a defect's, lie 4.97, 4.63, 4.86, 4.16 eV apart in the cells. It puts the six levels on each side of the gap 1.35 eV further apart, on average, than r²SCAN does.", "No Tauc gap is given, since the fitted line ends below the cells' lowest transitions.", "The cells' own indices are 1.643, 1.654, 1.625, 1.620, and those cells' mean density is 3.315 g/cm³."]}, "run_times": ["melt and quench on the learned potential PET-MAD-S 1.6 (with VASP's single points, to correct its pressure), 6 runs (99 atoms): 2,155 to 3,514 s each on 16 vCPUs (AMD EPYC, Intel Xeon).", "r²SCAN+rVV10 relaxation in VASP, 6 runs (99 atoms): 839 to 2,792 s each on 16 vCPUs (AMD EPYC, Intel Xeon).", "r²SCAN response to a field in VASP, 4 runs (99 atoms): 1,275 to 1,949 s each on 16 vCPUs (AMD EPYC).", "r²SCAN+rVV10 force constants in VASP, 4 runs (99 atoms): 1,138 to 1,281 s each on 16 vCPUs (AMD EPYC).", "r²SCAN+rVV10 elastic constants in VASP, 6 runs (99 atoms): 1,681 to 2,446 s each on 16 vCPUs (AMD EPYC, Intel Xeon).", "HSE06 levels in VASP, 4 runs (99 atoms): 110 to 217 s each on 16 vCPUs (AMD EPYC, Intel Xeon).", "r²SCAN optical spectrum in VASP, 4 runs (99 atoms): 1,044 to 1,698 s each on 16 vCPUs (AMD EPYC)."]}